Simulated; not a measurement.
{"formula": "CrZr3S6", "space_group": "R-3", "property": "relaxed structure and formation energy", "method": {"name": "r²SCAN", "program": "dft", "known_error": "On magnetic metals in our tests, it missed measured formation enthalpies by 0.08 eV per atom and volumes by 2% on average. Its competing phases and elements may have used any of our builds. Put on one zero, their energies agreed within 0.13 meV per atom in nine of ten, but about one magnetic run in fifty ended in another state."}, "notes": ["A learned potential took the relaxation's first steps, and DFT finished it. No distortion of lower symmetry was looked for, except any that an order of spins or orbitals brings, so the crystal may be unstable against one.", "The hull is built from a list of measured and predicted phases of these elements, in the same method. Most of those were relaxed by a learned potential and then loosely by DFT, which in a few left the potential's cell as it was.", "In our tests the cohesive energies of 22 transition metals missed by 0.4 eV per atom on average, and a compound carries its elements' errors in proportion.", "The states at the Fermi level are averaged over about 0.1 eV.", "A label such as Zr1 counts that element's sites, in the structure's order.", "Through its 6 S, Cr shares faces with 2 Zr, and corners with 12 Zr. Through its 6 S, Zr1 shares edges with 6 Zr, and corners with 6 Cr. Through its 6 S, Zr2 shares a face with 1 Cr, edges with 6 Zr, and corners with 3 Cr.", "Our list of phases has no other structure of this formula, so none was compared.", "Without a U, r²SCAN can turn an insulating sulfide or selenide with moments into a metal, as r²SCAN did GaV₄S₈ in our tests, though most such metals had no gap in HSE06 either.", "r²SCAN can give a metal moments that are too large, or that the real one lacks, and can choose the wrong order."], "caution": "Some of these results are doubtful; see the notes after them.", "values": {"formation_energy_eV_per_atom": -1.657, "energy_above_hull_meV_per_atom": 6, "cohesive_energy_eV_per_atom": 5.49, "band_gap_eV": 0.0, "states_at_fermi_level_per_eV_per_atom": 0.28, "unenhanced_sommerfeld_coefficient_mJ_per_K2_per_mol_of_atoms": 0.66, "density_g_per_cm3": 4.19, "volume_Å3_per_atom": 20.52, "magnetic_order": "antiferromagnetic", "kind_of_order_is_decided_in_this_method": true, "net_moment_μB_per_formula_unit": 0.0, "dimensions_of_bonding": 3, "is_polar": false, "nearest_neighbours_Å": {"Cr–S": 2.52, "Zr–S": 2.56}, "neighbours": {"Cr": "6 S at 2.52 Å and 2 Zr at 3.16 Å [CrS₆ octahedron]", "Zr1": "6 S at 2.59 Å [ZrS₆ octahedron]", "Zr2": "6 S (3 at 2.56 and 3 at 2.62 Å) and 1 Cr at 3.16 Å [ZrS₆ octahedron, angles 84 to 93°]", "S": "1 Cr at 2.52 Å and 3 Zr (1 at 2.56, 1 at 2.59 and 1 at 2.62 Å)"}, "shortest_distances_of_other_pairs_Å": {"Zr–Zr": 3.61}, "lowest_mixture_of_other_formulas": [{"formula": "Zr5S8", "space_group": "R-3m", "share_of_atoms": 0.433, "formation_energy_eV_per_atom": -1.854, "structure_is_by_analogy": true}, {"formula": "Zr2S3", "space_group": "C2/m", "share_of_atoms": 0.333, "formation_energy_eV_per_atom": -1.866, "structure_is_by_analogy": true}, {"formula": "Cr3S4", "space_group": "C2/m", "share_of_atoms": 0.233, "formation_energy_eV_per_atom": -1.019, "structure_is_from": "the Materials Project"}], "energy_above_that_mixture_meV_per_atom": 6}, "structure": {"cell": {"a": 6.256, "c": 18.162}, "sites": [["Cr", "3a", 0, 0, 0], ["Zr", "3b", 0, 0, 0.5], ["Zr", "6c", 0, 0, 0.174], ["S", "18f", 0.0055, 0.326, 0.0826]], "relaxed_in": "r²SCAN", "before_relaxation": {"source": "a calculated one from the Alexandria database", "space_group": "R-3", "cell": {"a": 6.219, "c": 17.9}, "sites": [["Cr", "3a", 0, 0, 0], ["Zr", "3b", 0, 0, 0.5], ["Zr", "6c", 0, 0, 0.1723], ["S", "18f", 0.0052, 0.3264, 0.0793]]}}, "notes_on_the_results": {"notes": ["The formation energy is relative to antiferromagnetic bcc Cr, ω-Zr (lower in r²SCAN than its usual form) and orthorhombic S₈.", "The relaxed crystal is itself among the listed phases, one from Alexandria.", "The Cr ions lie on a symmetry axis and, by a rough count from the net moment, may have their d level partly filled. Uniform strains that split it led to no clearly lower state, but no run started from a Jahn–Teller distortion that alternates from ion to ion. So r²SCAN could have missed a gap that needs such a distortion, or an order of the orbitals or charges.", "Its electrons could fill whole bands, but these overlap the next by at least 0.87 eV."]}, "run_times": {"relaxation_and_ground_state": ["The learned potential PET-OMat, first guess at the structure, which DFT may not use (10 atoms): 10 s on 4 vCPUs (AMD EPYC).", "r²SCAN single point, 2 runs (10 atoms, spin-polarised): 11 s (98 k-points, light settings) and 13 s (4×4×4 k-mesh) on 4 vCPUs (AMD EPYC).", "r²SCAN single point, 14 runs (spin-polarised): from 7 s (10 atoms, 98 k-points, light settings) to 35 s (20 atoms, 200 k-points, light settings) on 16 vCPUs (AMD EPYC), summing to 3.5 min.", "r²SCAN relaxation (10 atoms, 6×6×6 k-mesh, spin-polarised, 6 steps): 14 s on 16 vCPUs (AMD EPYC).", "r²SCAN single point with band energies (20 atoms, 256 k-points, bands at 118 k-points, spin-polarised): 57 s on 16 vCPUs (AMD EPYC).", "Together these used 78 vCPU-minutes."]}}